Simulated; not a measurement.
{"formula": "Fe12N5", "space_group": "P-31m", "property": "electric field gradients and quadrupole couplings", "method": {"name": "r²SCAN", "program": "dft", "known_error": "In our tests on 74 crystals, none a known magnet or with a U, 83 quadrupole couplings lay typically 10% from the measured ones, but small ones can be far off, and in four salts with nearly degenerate d orbitals Fe's Mössbauer splittings were mostly 1.6 to 3 times too large."}, "notes": ["The gradients are for atoms at rest. Vzz is the tensor's principal value of largest size. A coupling is the size of eQVzz/h, for the isotope's tabulated quadrupole moment Q (Stone, IAEA, INDC(NDS)-0833, 2021). A site's number counts its element's sites in the structure's order.", "The remaining notes are on the crystal's structure and ground state.", "r²SCAN can give a metal moments that are too large, or that the real one lacks, and can choose the wrong order."], "caution": "Some of these results are doubtful; see the notes after them.", "structure": {"cell": {"a": 9.592, "c": 4.364}, "sites": [["Fe", "6k", 0.1741, 0, 0.2385], ["Fe", "6k", 0.3315, 0, 0.7646], ["Fe", "12l", 0.1792, 0.5114, 0.2465], ["N", "1a", 0, 0, 0], ["N", "3f", 0.5, 0, 0], ["N", "6j", 0.168, 0.832, 0.5]], "relaxed_in": "r²SCAN", "starting_structure": "a calculated one from the Open Quantum Materials Database"}, "values": {"sites": {"Fe1": {"Vzz_1e21_V_per_m2": 4.55, "asymmetry": 0.39}, "Fe2": {"Vzz_1e21_V_per_m2": 3.27, "asymmetry": 0.29}, "Fe3": {"Vzz_1e21_V_per_m2": 3.85, "asymmetry": 0.34}, "N1": {"Vzz_1e21_V_per_m2": 1.18, "asymmetry": 0.0, "Vzz_axis": "along c", "isotope": "14N", "quadrupole_coupling_size_MHz": 0.585, "highest_NQR_line_MHz": 0.438}, "N2": {"Vzz_1e21_V_per_m2": 1.13, "asymmetry": 0.93, "Vzz_axis": "at right angles to c", "isotope": "14N", "quadrupole_coupling_size_MHz": 0.557, "highest_NQR_line_MHz": 0.547}, "N3": {"Vzz_1e21_V_per_m2": -0.45, "asymmetry": 0.79, "Vzz_axis": "at 59° to its shortest bond (to Fe)", "isotope": "14N", "quadrupole_coupling_size_MHz": 0.22, "highest_NQR_line_MHz": 0.209}}}, "ground_state": {"method": "r²SCAN", "program": "dft", "energy_above_hull_meV_per_atom": 94, "magnetic_order": "ferrimagnetic", "kind_of_order_is_decided_in_this_method": false}, "notes_on_the_results": {"notes": ["By Löwdin's projections, N1's p orbital along the axis of Vzz holds 1.45 electrons, and the two across it 1.48 each on average; N2's p orbital along the axis of Vzz holds 1.44 electrons, and the two across it 1.49 each on average; N3's p orbital along the axis of Vzz holds 1.49 electrons, and the two across it 1.47 each on average. These counts move charge from anions to cations, so they compare only between sites with like neighbours, and to about 0.03 electron. In our tests an imbalance of under 0.2 electron followed the gradient poorly.", "At Fe1, Fe2 and Fe3, a coarser mesh of k-points may change the gradient by up to a quarter, or by 0.04 × 10²¹ V/m² where it is small.", "The gradients are those of the magnetic state, whose order, uneven filling of the orbitals or slight distortion can give a site a gradient or an asymmetry that the structure's symmetry forbids. Where it makes a site's atoms differ, the largest is given. Vzz runs from +1.02 to +4.55 at Fe1 and from +1.99 to +3.85 at Fe3. An NQR line leaves out the hyperfine field of that order, which would split it.", "Where the asymmetry is near 1, Vzz's sign and axis say little.", "The remaining notes are on the crystal's structure and ground state.", "The magnetic order is undecided, since the runs disagree on how the lowest states rank.", "In its magnetic order, a distortion shifts atoms by up to 0.09 Å, which is averaged out in the structure that is given."]}, "run_times": {"this_property": ["r²SCAN single point with electric field gradients, 2 runs (34 atoms, spin-polarised): 4.4 min (192 k-points) and 6.3 min (300 k-points) on 16 vCPUs (Intel Xeon).", "r²SCAN single point (34 atoms, 396 k-points, spin-polarised): 7.4 min on 16 vCPUs (Intel Xeon).", "Together these used 4.8 vCPU-hours."]}}